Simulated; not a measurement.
{"step": "CH3CN* → CH2CN* + H*", "face": "Co(0001)", "about": "Part of a network of reactions for the thermal atomic layer deposition of Co on itself. The slab was cut from the crystal at rev-vdW-DF2's lattice (a = 2.478, c = 4.003 Å), and is 6.0 Å thick, with its lowest 50% of atoms held. It's a magnet in rev-vdW-DF2, with up to 1.7 μB on an atom, and the learned potentials that proposed its structures take no spin. In rev-vdW-DF2's tests of this slab with Cl, CO and an adatom, a finer k-mesh than the energies' moved an energy of adsorption by up to 0.02 eV (1.2%), a wider cell (where the site was the same) by 0.01 eV (0.7%), and more held layers by 0.02 eV (0.9%), where the percentages are of those energies' mean size. r²SCAN+rVV10 makes the clean slab a stronger magnet than rev-vdW-DF2 does (1.80 μB an atom against 1.67), and can stand apart on it: counted from CH₄ and H₂, it puts a C atom 0.67 eV higher, against at most 0.13 on the pure metals without spin.", "method": "Plane-wave PAW DFT in our DFT code. rev-vdW-DF2 made the structures and vibrations, from starts that learned potentials proposed, and r²SCAN+rVV10, optB88-vdW and RPBE are single points on those structures. optB88-vdW is close kin to rev-vdW-DF2, so their agreement shows little, and RPBE has no dispersion, so it binds large fragments too weakly. A star marks what is adsorbed. Each fragment is alone in its cell on a clean face, where a film that grows is crowded and rough. Energies are electronic, with no zero-point energy unless they say so. The slab is Co64, with its lowest 32 atoms held, in a cell of 0.85 nm² by 22.5 Å, with a dipole correction. Its k-mesh is 2×2 shifted for structures and 3×3 shifted for energies, which are extrapolated from a Gaussian smearing of 0.2 eV. Each energy had a search for lower electronic states. rev-vdW-DF2's also tested for a magnet, and the other methods have spin only where it found one. Wavenumbers are with the slab held still, so by the reduced mass the stretch of a bond to one of its atoms is too low, by up to about half where that atom is much the lighter. Reactants and products are each at their lowest found, and apart, from runs that aren't among those timed here. Free molecules and solids were relaxed in rev-vdW-DF2 too, in cells and meshes of their own, and each method has one cutoff for them and the slab. Atoms count as bonded within 1.22 times the sum of their covalent radii plus 0.1 Å, and hollows of different stacking aren't told apart.", "search": "The learned potential PET-MAD began 18 scans and 40 guesses with the bonds half made, and refined the lowest, which it also tried at 24 other places. Another learned potential climbed from 32 copies of the lowest tops. DFT tried 3 of the lowest paths, and a lower one may exist. Moves between sites and conformers are taken to be faster than the step. One calculator jumped between all these structures, which is the likely cause of any warning on its trajectory's energy.", "known_errors": ["Against 15 barriers of small molecules on Ru, Rh, Ir and NiAl, derived from measurements (three are those of functionals that match molecular beams, one of them RPBE), the mean absolute error was 0.41 eV (46% of the mean size) in rev-vdW-DF2, 0.50 (55%) in r²SCAN+rVV10, 0.35 (39%) in optB88-vdW and 0.16 (18%) in RPBE. On average rev-vdW-DF2 put the 7 from the gas 0.56 eV (77%) too low, the 5 splittings on the surface 0.29 eV (31%) too low and the 3 recombinations 0.28 eV (22%) too high. In rev-vdW-DF2, 29 differences between them of over 0.2 eV (0.87 on average) were 58% off, and 86% had the right sign. So rev-vdW-DF2 missed our pass mark (0.2 eV and 25%, with differences under 50% off and 85% right in sign). RPBE met it. Trends between faces are barely tested. No measured case had a halogen, a precursor or a large ligand, or was on Mo or a silicide.", "A random 162 steps were searched again on PET-MAD alone, about three times as hard and from another seed. In rev-vdW-DF2 its top was over 0.1 eV lower (about 14% of a typical barrier) in 24, and that much higher in 11. Only 10 of the lower ones were converged saddles that lead to the products, and those were at most 0.5 eV lower.", "As a test of the program alone, VASP made r²SCAN+rVV10 single points on the same structures for 1099 steps of smaller fragments without spin. Its barriers differed from our DFT code's by a mean 0.004 eV (0.6% of their mean size), and by at most 0.03."], "outcome": "The top is a saddle that was converged on DFT's forces, with a negative curvature along its mode. DFT relaxations from its two sides gave the structures before and after it. Those could stop at 0.05 eV/Å, so either may be a shelf and no true minimum.", "top_above_the_reactants_eV": {"rev-vdW-DF2": 0.87, "r²SCAN+rVV10": 1.07, "optB88-vdW": 0.96, "RPBE": 1.07, "range": "0.20 eV, 20% of their mean size (0.20 eV without RPBE)"}, "top_above_the_free_molecule_eV": {"rev-vdW-DF2": -0.92, "r²SCAN+rVV10": -0.89, "optB88-vdW": -0.69, "RPBE": 0.36, "range": "1.28 eV, 179% of their mean size (0.23 eV without RPBE)", "signs": "differ, but only by RPBE's"}, "reaction_energy_eV": {"rev-vdW-DF2": 0.39, "r²SCAN+rVV10": 0.44, "optB88-vdW": 0.45, "RPBE": 0.56, "range": "0.17 eV, 37% of their mean size (0.06 eV without RPBE)", "signs": "agree"}, "rates": {"about": "By transition-state theory, at kT/h over the highest in free energy of the top and the two sides, with no tunnelling, diffusion or count of equivalent paths. Where two fragments meet, a constant is per site, and is to be multiplied by both coverages. The adsorbate's atoms vibrate harmonically on a rigid slab, with imaginary modes and those under 50 cm⁻¹ raised to that, which understates the entropy of what is loosely bound.", "°C": [200, 300, 400], "forward": {"rev-vdW-DF2_zero_point_change_to_the_top_eV": -0.17, "rev-vdW-DF2_prefactor_over_the_top_at_300_°C_per_s": "3.9e+12", "log10_rate_constant_per_s": {"rev-vdW-DF2": [5.1, 6.4, 7.4], "r²SCAN+rVV10": [2.9, 4.7, 5.9], "optB88-vdW": [4.1, 5.6, 6.7], "RPBE": [2.9, 4.6, 5.9], "range": [2.2, 1.8, 1.5], "range_without_RPBE": [2.2, 1.7, 1.5]}}, "backward": {"rev-vdW-DF2_zero_point_change_to_the_top_eV": -0.01, "rev-vdW-DF2_prefactor_over_the_top_at_300_°C_per_s": "5.1e+12", "log10_rate_constant_per_s": {"rev-vdW-DF2": [7.7, 8.6, 9.3], "r²SCAN+rVV10": [6.1, 7.3, 8.1], "optB88-vdW": [7.4, 8.3, 9.0], "RPBE": [7.4, 8.4, 9.0], "range": [1.6, 1.3, 1.2], "range_without_RPBE": [1.6, 1.3, 1.2]}}, "from_the_gas": {"about": "Of an ideal gas that is trapped at every collision, and then either leaves or takes this step, on 15 sites a nm².", "collisions_per_site_and_s_at_10_Pa": [13000.0, 11000.0, 11000.0], "log10_chance_per_collision": {"rev-vdW-DF2": [0.0, 0.0, 0.0], "r²SCAN+rVV10": [0.0, 0.0, 0.0], "optB88-vdW": [0.0, 0.0, 0.0], "RPBE": [-7.0, -6.4, -6.0], "range": [7.0, 6.4, 6.0], "range_without_RPBE": [0.0, 0.0, 0.0]}}}, "in_rev-vdW-DF2": {"apart": {"CH3CN*": "C to 3 Co; N to 3 Co", "CH2CN*": "C to 1 Co; C to 3 Co; N to 3 Co", "H*": "H to 3 Co"}, "along_the_path": {"before": {"eV_against_the_top_on_the_structures_mesh": -0.83, "parting_C1–H4_Å": 1.1, "bonded": "C to 3 Co; N to 3 Co"}, "top": {"eV_against_the_top_on_the_structures_mesh": 0.0, "parting_C1–H4_Å": 1.6, "bonded": "C to 1 Co; H to 1 Co; C to 3 Co; N to 3 Co"}, "after": {"eV_against_the_top_on_the_structures_mesh": -0.3, "parting_C1–H4_Å": 2.33, "bonded": "C to 1 Co; H to 3 Co; C to 3 Co; N to 3 Co"}}, "at_the_top": {"bonds_to_the_slab_Å": {"C1–Co(s)": [2.09], "H4–Co(s)": [1.56], "C5–Co(s)": [1.97, 2.03, 2.05], "N6–Co(s)": [1.93, 2.02, 2.03]}, "own_bonds_Å": {"C1–H2": 1.09, "C1–H3": 1.1, "C1–C5": 1.44, "C5–N6": 1.31}, "bader_charge_e": -0.89, "bader_charges_e": {"C1": -0.06, "H2": 0.07, "H3": 0.07, "H4": -0.08, "C5": 0.22, "N6": -1.09}, "work_function_eV": {"clean": 5.21, "with_it": 4.65}, "d_band_centre_of_the_bonded_atoms_when_clean_eV": -1.39, "moment_of_the_cell_μB": {"clean": 106.89, "with_it": 104.86}, "largest_move_of_a_slab_atom_Å": 0.17, "wavenumbers_cm-1": "966i 136 198 223 268 353 374 404 561 815 885 1000 1012 1387 1478 1706 2986 3063", "structure_Å": "C1 0.00 0.00 2.23; H2 0.92 0.22 2.78; H3 -0.92 0.21 2.79; H4 -0.01 1.34 1.35; C5 0.00 -1.20 1.42; N6 -0.02 -2.50 1.38; Co(s) -0.02 0.32 0.16; Co(s) -1.36 -1.84 0.02; Co(s) 1.33 -1.83 0.02; Co(s) -0.01 -3.96 0.12"}}, "notes": ["No barrier was sought between the gas and its adsorbed state."], "run_times": ["a search for a fragment's poses with the learned potential PET-MAD (70 atoms): 468 s on 16 vCPUs (AMD EPYC).", "a search for a step's saddles with the learned potential PET-MAD (70 atoms): 768 s on 16 vCPUs (Intel Xeon).", "rev-vdW-DF2 search for a saddle and its ends in our DFT code, with the learned potential PET-MAD choosing the steps, 2 runs (70 atoms): 511 to 781 s each on 16 vCPUs (AMD EPYC).", "rev-vdW-DF2 relaxation of a slab in our DFT code (64 atoms): 82 s on 16 vCPUs (Intel Xeon).", "rev-vdW-DF2 single point on a slab in our DFT code, with a search for lower electronic states, 3 runs (64 to 70 atoms): 138 to 294 s each on 16 vCPUs (Intel Xeon).", "r²SCAN+rVV10 single point on a slab in our DFT code, with a search for lower electronic states, 2 runs (64 to 70 atoms): 241 to 298 s each on 16 vCPUs (AMD EPYC).", "optB88-vdW single point on a slab in our DFT code, with a search for lower electronic states, 2 runs (64 to 70 atoms): 277 to 439 s each on 16 vCPUs (Intel Xeon).", "RPBE single point on a slab in our DFT code, with a search for lower electronic states, 2 runs (64 to 70 atoms): 124 to 437 s each on 16 vCPUs (AMD EPYC, Intel Xeon).", "searches for saddles and their ends with a learned potential, and not DFT (70 atoms): 20 s on one shared H100.", "rev-vdW-DF2 force constants of an adsorbate by finite differences in our DFT code (70 atoms): 605 s on 16 vCPUs (AMD EPYC)."]}